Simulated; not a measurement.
{"formula": "YPtBi", "space_group": "F-43m", "property": "relaxed structure and formation energy", "method": {"name": "r²SCAN+rVV10", "program": "dft", "known_error": "On compounds with a large volume per atom in our tests, it missed measured formation enthalpies by 0.06 eV per atom and volumes by 1.7% on average. Its competing phases and elements may have used one too. Put on one zero, their energies agreed within 0.13 meV per atom in nine of ten, but about one magnetic run in fifty ended in another state."}, "notes": ["A learned potential took the relaxation's first steps, and DFT finished it. No distortion of lower symmetry was looked for, except any that an order of spins or orbitals brings, so the crystal may be unstable against one.", "The values with spin–orbit coupling rest on a further run, with no atom moved. All the others leave it out. In our tests on four compounds of Pb, formation energies lay 0.12 eV per atom below measured enthalpies on average without the coupling, and 0.03 below with it.", "The hull is built from a list of measured and predicted phases of these elements, in the same method. Most of those were relaxed by a learned potential and then loosely by DFT, which in a few left the potential's cell as it was.", "In our tests the cohesive energies of 22 transition metals missed by 0.4 eV per atom on average, and a compound carries its elements' errors in proportion.", "Without spin–orbit coupling, which lowers free atoms of Tl, Pb, Bi and Po, the cohesive energy is too high.", "Our list of phases has no other structure of this formula, so none was compared.", "The relaxed crystal is itself among the listed phases, one from the Materials Project."], "caution": "Some of these results are doubtful; see the notes after them.", "values": {"formation_energy_eV_per_atom": -1.156, "energy_above_hull_meV_per_atom": 0, "cohesive_energy_eV_per_atom": 5.49, "band_gap_eV": 0.0, "states_at_fermi_level_per_eV_per_atom": 0.01, "unenhanced_sommerfeld_coefficient_mJ_per_K2_per_mol_of_atoms": 0.02, "density_g_per_cm3": 11.01, "volume_Å3_per_atom": 24.78, "magnetic_order": "none", "formation_energy_with_spin_orbit_eV_per_atom": -1.096, "band_gap_with_spin_orbit_eV": 0.0, "states_at_fermi_level_with_spin_orbit_per_eV_per_atom": 0.02, "dimensions_of_bonding": 3, "is_polar": false, "nearest_neighbours_Å": {"Pt–Bi": 2.89, "Y–Pt": 2.89}, "neighbours": {"Y": "4 Pt at 2.89 Å and 6 Bi at 3.34 Å", "Pt": "4 Y at 2.89 Å and 4 Bi at 2.89 Å", "Bi": "4 Pt at 2.89 Å and 6 Y at 3.34 Å"}, "lowest_mixture_of_other_formulas": [{"formula": "Y3Pt3Bi4", "space_group": "I-43d", "share_of_atoms": 0.667, "formation_energy_eV_per_atom": -0.907, "structure_is_by_analogy": true}, {"formula": "YPt2", "space_group": "Cmcm", "share_of_atoms": 0.2, "formation_energy_eV_per_atom": -1.193, "structure_is_from": "our own calculations"}, {"formula": "YBi", "space_group": "Fm-3m", "share_of_atoms": 0.133, "formation_energy_eV_per_atom": -1.141, "structure_is_from": "the Materials Project"}], "energy_above_that_mixture_meV_per_atom": -160}, "structure": {"cell": {"a": 6.675}, "sites": [["Y", "4a", 0, 0, 0], ["Pt", "4c", 0.25, 0.25, 0.25], ["Bi", "4b", 0.5, 0.5, 0.5]], "relaxed_in": "r²SCAN+rVV10", "before_relaxation": {"source": "a calculated one from the Materials Project", "space_group": "F-43m", "cell": {"a": 6.707}, "sites": [["Y", "4a", 0, 0, 0], ["Pt", "4c", 0.25, 0.25, 0.25], ["Bi", "4b", 0.5, 0.5, 0.5]]}}, "notes_on_the_results": {"notes": ["The states at the Fermi level are averaged over about 0.1 eV. The mesh of k-points doesn't resolve so few, so they and the Sommerfeld coefficient are only rough.", "The formation energy is relative to hcp Y (ferromagnetic in r²SCAN+rVV10, unlike the real metal; the moments lower it by about 40 meV per atom), fcc Pt and rhombohedral Bi.", "The YPt₂ in the mixture lies 34 meV per atom below a measured form, which is in space group Fd-3m (COD 2310882).", "No lower state came from starting with parallel spins.", "Any gap is under 0.05 eV, as the valence and conduction bands touch or nearly do. They are at most 0.01 eV apart.", "With spin–orbit coupling it has no gap, as the valence and conduction bands overlap by at least 0.04 eV. Without it there is none, as they touch.", "Its bands, in r²SCAN+rVV10, touch or overlap only slightly, and that functional can close a real gap."]}, "run_times": {"relaxation_and_ground_state": ["The learned potential PET-MAD, first guess at the structure, which DFT may not use (3 atoms): 12 s on 4 vCPUs (AMD EPYC).", "r²SCAN+rVV10 single point, 4 runs (3 atoms): from 5 s (5×5×5 k-mesh, spin-polarised) to 7 s (432 k-points, spin-polarised, light settings) on 4 vCPUs (AMD EPYC), summing to 25 s.", "r²SCAN+rVV10 relaxation, 2 runs (3 atoms, 3 steps): 9 s (8×8×8 k-mesh) and 17 s (14×14×14 k-mesh) on 4 vCPUs (AMD EPYC).", "r²SCAN+rVV10 single point with band energies, 3 runs (3 atoms, 9×9×9 k-mesh): from 7 s (bands at 2 k-points) to 13 s (bands at 332 k-points) on 4 vCPUs (AMD EPYC), summing to 33 s.", "r²SCAN+rVV10 single point with density of states (3 atoms, 12×12×12 k-mesh): 11 s on 4 vCPUs (AMD EPYC).", "r²SCAN+rVV10+SOC single point with density of states (3 atoms, 12×12×12 k-mesh): 10 s on 16 vCPUs (AMD EPYC).", "r²SCAN+rVV10+SOC single point with band energies (3 atoms, 12×12×12 k-mesh, bands at 8 k-points): 20 s on 4 vCPUs (AMD EPYC).", "Together these used 11 vCPU-minutes."]}}